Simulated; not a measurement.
{"material": "amorphous Hf₇₇Zr₁₄Ta₉ oxide", "family": "amorphous high-κ oxides", "design": {"base": "Hf", "second": "Ta", "second_percent": 9, "third": "Zr", "third_percent": 14, "fourth": null, "fourth_percent": 0, "nitrogen": 0}, "nominal_atomic_percent": {"Hf": 25.29, "O": 67.16, "Ta": 2.96, "Zr": 4.6}, "method": "One cell of this glass, which learned potentials quenched from the melt and DFT then relaxed. One cell's values scatter about the glass's. Springs kept the hot anions from pairing. So fast a quench leaves more disorder than a real glass has, and the composition may really crystallise or unmix. VASP then calculated the cells in r²SCAN+rVV10 at one k-point, without spin. A cell counts as relaxed if no force is over 0.15 eV/Å. A learned potential proposes how the ions follow a strain or a field, and directions in which it slides are pinned. That can leave one cell's modulus a fifth too high. The moduli are Voigt's averages, an upper bound. Neighbours are counted within 1.32 times the cation's usual distance to its three nearest anions, and their means are over the cations. The mean bond length averages each kind of bond's median. The formation energy is from the elements' crystals and molecules, whose runs had their own cutoff and k-meshes, with no correction. The electrons' responses are plain r²SCAN's. The spectrum is of independent electrons on a finer mesh, with the empty bands raised by HSE06's shift. Tauc's line is fitted where α is 30,000 to 200,000 per cm, and no gap is given where it ends well below the cells' lowest transitions. The index is at 633 nm, from ε∞ in a finite field, with that spectrum's dispersion.", "check_against_measurements": {"summary": "Against measurements on dense films and bulk glasses of oxides and oxynitrides, this method's mean error, and its root-mean-square error in a change, were: density 1% low and 5% (45 cases); Young's modulus 18% low and 21% (29 cases); index 1% high and 3% (34 cases); dielectric constant κ 3% low and 37% (76 cases); Tauc gap 13% low and 23% (31 cases, and 1 with no value). Over amorphous materials of all sorts, they were 1% high and 2% for 50 bond lengths, and 1% high and 13% for 53 coordination numbers. No formation energy or thermal conductivity was compared.", "properties": {"density": {"bar": "met", "least_change_taken_as_resolved": "12%"}, "Young's modulus": {"bar": "missed, with an error in a change of 21% (23% among films), against a bar of 11% and 64% for predicting no change", "least_change_taken_as_resolved": "26%"}, "refractive index": {"bar": "missed, with an error in a change of 4.1% among films, against a bar of 3.5% and 19% for predicting no change", "least_change_taken_as_resolved": "7%"}, "dielectric constant κ": {"bar": "missed, with an error in a change of 37% (45% among films), against a bar of 15% and 90% for predicting no change", "least_change_taken_as_resolved": "57%"}, "Tauc gap": {"bar": "missed, with an error in a change of 23%, against a bar of 9% and 39% for predicting no change", "least_change_taken_as_resolved": "26%"}, "mean bond length": {"bar": "missed, with an error in a change of 2.7% among films, against a bar of 2% and 22% for predicting no change", "least_change_taken_as_resolved": "4%"}, "mean coordination number": {"bar": "missed, with an error in a change of 13% (15% among films), against a bar of 10% and 69% for predicting no change", "least_change_taken_as_resolved": "17%"}}}, "atoms_in_the_cell": {"Hf": 25, "O": 65, "Ta": 2, "Zr": 5}, "density_g_per_cm3": 8.973, "youngs_modulus_gpa": 146.189, "mean_coordination": 6.5, "mean_bond_length_angstrom": 2.104, "formation_energy_ev_per_atom": -3.688, "bulk_modulus_gpa": 136.21, "shear_modulus_gpa": 55.327, "failures": [], "structure_from_the_learned_potential": {"cubic_cell_side_angstrom": 10.544, "positions_angstrom": {"Hf": [[10.168, 4.789, 3.437], [4.903, 4.553, 8.07], [1.024, 7.519, 1.086], [10.125, 0.438, 3.627], [1.191, 0.203, 0.34], [7.556, 10.342, 5.762], [7.087, 1.907, 8.231], [1.106, 10.514, 6.89], [2.223, 2.395, 8.714], [10.526, 8.17, 8.637], [2.118, 2.599, 3.321], [0.558, 8.071, 4.94], [2.932, 9.876, 3.247], [8.376, 7.386, 3.345], [4.276, 1.832, 5.809], [3.228, 6.696, 3.385], [6.24, 1.143, 3.069], [5.371, 7.165, 5.742], [2.303, 4.871, 5.892], [8.549, 10.059, 0.314], [8.412, 6.166, 0.296], [6.687, 8.406, 8.486], [6.055, 8.505, 1.814], [10.424, 4.993, 8.441], [5.988, 4.928, 3.128]], "O": [[2.583, 3.294, 1.59], [3.807, 6.065, 6.798], [1.416, 0.707, 2.485], [1.366, 6.421, 7.79], [0.339, 2.261, 4.364], [10.242, 3.455, 2.069], [5.059, 6.868, 2.303], [10.471, 9.131, 0.59], [8.63, 8.88, 9.161], [6.831, 10.432, 7.719], [2.895, 0.791, 9.813], [3.183, 3.279, 4.949], [3.51, 1.136, 3.943], [0.605, 1.925, 7.483], [4.048, 8.277, 4.418], [7.386, 2.736, 1.296], [4.831, 9.982, 2.426], [6.934, 8.707, 3.644], [7.887, 1.739, 6.414], [9.155, 4.404, 10.073], [10.128, 6.466, 2.18], [2.512, 6.219, 1.514], [2.367, 8.868, 7.317], [0.597, 10.121, 8.863], [9.274, 6.505, 7.691], [9.696, 8.957, 3.683], [2.756, 9.602, 1.142], [0.49, 4.347, 6.515], [5.6, 8.987, 10.273], [1.973, 7.866, 9.786], [0.669, 2.019, 10.211], [4.871, 8.059, 7.631], [8.114, 0.796, 3.83], [3.989, 5.94, 9.36], [6.537, 3.749, 9.253], [5.517, 2.747, 7.098], [10.29, 6.652, 10.092], [9.774, 0.383, 5.759], [8.785, 3.89, 7.505], [5.957, 3.042, 3.718], [7.111, 8.275, 6.372], [4.847, 1.723, 1.496], [1.567, 4.684, 3.8], [5.08, 4.488, 1.284], [6.313, 5.613, 6.944], [4.481, 5.531, 4.441], [1.435, 9.978, 4.823], [7.747, 5.583, 2.199], [6.968, 10.503, 1.412], [8.467, 1.243, 9.683], [10.429, 8.701, 6.692], [2.949, 1.022, 7.023], [7.05, 6.721, 9.6], [4.031, 3.286, 9.683], [9.613, 6.562, 4.801], [8.856, 4.077, 4.83], [5.792, 0.52, 5.048], [8.041, 8.06, 1.3], [3.124, 3.715, 7.404], [9.672, 0.744, 1.504], [5.723, 1.312, 9.688], [1.982, 6.729, 5.092], [1.521, 4.266, 9.496], [1.683, 8.149, 2.995], [6.988, 6.224, 4.555]], "Ta": [[3.024, 7.378, 8.214], [5.792, 2.975, 0.328]], "Zr": [[9.41, 2.629, 0.477], [9.73, 2.576, 6.105], [8.233, 5.518, 6.25], [3.031, 4.693, 0.286], [4.514, 0.106, 0.279]]}}, "structure_relaxed_by_dft": {"cubic_cell_side_angstrom": 10.536, "positions_angstrom": {"Hf": [[10.144, 4.801, 3.423], [4.904, 4.549, 8.059], [1.044, 7.542, 1.077], [10.12, 0.444, 3.623], [1.18, 0.208, 0.335], [7.561, 10.332, 5.752], [7.08, 1.902, 8.222], [1.107, 10.512, 6.88], [2.224, 2.395, 8.707], [10.518, 8.172, 8.632], [2.106, 2.596, 3.322], [0.554, 8.053, 4.937], [2.921, 9.851, 3.252], [8.36, 7.404, 3.345], [4.276, 1.825, 5.789], [3.204, 6.669, 3.382], [6.225, 1.13, 3.07], [5.361, 7.161, 5.72], [2.293, 4.869, 5.898], [8.53, 10.054, 0.309], [8.431, 6.161, 0.318], [6.688, 8.386, 8.468], [6.032, 8.494, 1.798], [10.415, 4.987, 8.446], [5.985, 4.925, 3.135]], "O": [[2.594, 3.304, 1.598], [3.813, 6.053, 6.79], [1.412, 0.709, 2.478], [1.376, 6.407, 7.778], [0.344, 2.252, 4.373], [10.262, 3.424, 2.089], [5.058, 6.849, 2.312], [10.451, 9.122, 0.559], [8.624, 8.875, 9.152], [6.843, 10.412, 7.714], [2.889, 0.8, 9.818], [3.168, 3.275, 4.949], [3.502, 1.122, 3.94], [0.607, 1.926, 7.473], [4.027, 8.273, 4.399], [7.387, 2.73, 1.313], [4.806, 9.966, 2.401], [6.906, 8.718, 3.638], [7.872, 1.739, 6.405], [9.159, 4.4, 10.079], [10.108, 6.473, 2.151], [2.504, 6.215, 1.506], [2.37, 8.876, 7.32], [0.606, 10.124, 8.855], [9.279, 6.506, 7.683], [9.681, 8.959, 3.682], [2.714, 9.553, 1.143], [0.479, 4.343, 6.52], [5.608, 8.982, 10.252], [1.98, 7.862, 9.77], [0.665, 2.027, 10.191], [4.874, 8.05, 7.6], [8.106, 0.793, 3.82], [4.005, 5.944, 9.353], [6.538, 3.75, 9.25], [5.508, 2.739, 7.099], [10.298, 6.645, 10.078], [9.758, 0.382, 5.75], [8.772, 3.892, 7.513], [5.925, 3.033, 3.722], [7.125, 8.258, 6.361], [4.843, 1.718, 1.496], [1.557, 4.703, 3.801], [5.086, 4.486, 1.289], [6.309, 5.618, 6.94], [4.473, 5.526, 4.441], [1.423, 9.968, 4.814], [7.764, 5.56, 2.22], [6.947, 10.492, 1.411], [8.456, 1.246, 9.682], [10.438, 8.7, 6.689], [2.946, 1.031, 7.016], [7.063, 6.712, 9.608], [4.032, 3.283, 9.677], [9.612, 6.555, 4.782], [8.852, 4.081, 4.827], [5.787, 0.514, 5.044], [8.021, 8.053, 1.31], [3.118, 3.724, 7.404], [9.666, 0.731, 1.495], [5.715, 1.308, 9.682], [1.997, 6.735, 5.109], [1.531, 4.272, 9.482], [1.665, 8.125, 3.007], [6.975, 6.228, 4.546]], "Ta": [[3.028, 7.366, 8.197], [5.796, 2.969, 0.333]], "Zr": [[9.41, 2.625, 0.487], [9.716, 2.577, 6.103], [8.227, 5.524, 6.252], [3.041, 4.698, 0.283], [4.509, 0.107, 0.272]]}}, "run_times": ["melt and quench on the learned potential PET-MAD-S 1.6 (with VASP's single points, to correct its pressure), 6 runs (97 to 101 atoms): 5,090 to 8,801 s each on 4 vCPUs (AMD EPYC).", "r²SCAN+rVV10 relaxation in VASP, 6 runs (97 to 101 atoms): 425 to 2,297 s each on 16 vCPUs (AMD EPYC).", "r²SCAN response to a field in VASP, 4 runs (97 to 101 atoms): 1,380 to 2,194 s each on 16 vCPUs (AMD EPYC).", "r²SCAN+rVV10 force constants in VASP, 4 runs (97 to 101 atoms): 690 to 942 s each on 16 vCPUs (AMD EPYC, Intel Xeon).", "r²SCAN+rVV10 elastic constants in VASP, 6 runs (97 to 101 atoms): 767 to 1,684 s each on 16 vCPUs (AMD EPYC).", "HSE06 levels in VASP, 4 runs (97 to 101 atoms): 299 to 363 s each on 16 vCPUs (AMD EPYC, Intel Xeon).", "r²SCAN optical spectrum in VASP, 4 runs (97 to 101 atoms): 669 to 1,196 s each on 16 vCPUs (AMD EPYC)."]}